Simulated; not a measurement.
{"formula": "Zr2Al4C5", "space_group": "R-3m", "property": "Raman spectrum", "method": {"name": "harmonic modes at Γ, from force constants by perturbation theory in r²SCAN", "program": "The DFT code, with our own scripts for the modes and their symmetries", "known_error": "In our tests on 8 metals, half of 23 measured Raman lines were met within 2.1%, but three were 13 to 15% off."}, "notes": ["Only a few kinds of bond are examined in naming a mode's motion, so it may also stretch others.", "The lines' areas aren't calculated.", "The k-points can move a metal's low modes far: in our tests a denser mesh raised one by half in one metal, and made a large imaginary one real in another.", "The remaining notes are on the crystal's structure and ground state.", "A measured crystal that otherwise matches it is reported with a distortion to a lower symmetry, which the calculated one lacks."], "caution": "Some of these results are doubtful; see the notes after them.", "values": {"lines_allowed_by_symmetry": 10, "strongest_line_cm-1": null, "strongest_line_percent_of_area": null, "strongest_line_efficiency_1e-9_per_cm_per_sr": null, "total_efficiency_1e-9_per_cm_per_sr": null, "lines": [{"frequency_cm-1": 125, "symmetry": "Eg", "kinetic_energy_and_motion": "Zr 82%"}, {"frequency_cm-1": 209, "symmetry": "Eg", "kinetic_energy_and_motion": "Al 70%, Zr 18%"}, {"frequency_cm-1": 228, "symmetry": "A1g", "kinetic_energy_and_motion": "Zr 64%, Al 27%"}, {"frequency_cm-1": 275, "symmetry": "Eg", "kinetic_energy_and_motion": "Al 74%, C 26%"}, {"frequency_cm-1": 344, "symmetry": "A1g", "kinetic_energy_and_motion": "Al 76%, Zr 20%"}, {"frequency_cm-1": 414, "symmetry": "A1g", "kinetic_energy_and_motion": "Al 67%, C 17%, Zr 16%"}, {"frequency_cm-1": 504, "symmetry": "Eg", "kinetic_energy_and_motion": "C 84%, Al 15%; stretches Al–C"}, {"frequency_cm-1": 554, "symmetry": "A1g", "kinetic_energy_and_motion": "C 81%, Al 19%"}, {"frequency_cm-1": 714, "symmetry": "Eg", "kinetic_energy_and_motion": "C 72%, Al 28%; stretches Al–C"}, {"frequency_cm-1": 812, "symmetry": "A1g", "kinetic_energy_and_motion": "C 88%; stretches Al–C"}], "optical_modes_by_where_symmetry_allows_them": {"Raman": "5A1g + 5Eg", "infrared": "5A2u + 5Eu"}}, "structure": {"cell": {"a": 3.343, "c": 41.014}, "sites": [["Zr", "6c", 0, 0, 0.3665], ["Al", "6c", 0, 0, 0.0891], ["Al", "6c", 0, 0, 0.1891], ["C", "3a", 0, 0, 0], ["C", "6c", 0, 0, 0.1363], ["C", "6c", 0, 0, 0.2662]], "relaxed_in": "r²SCAN", "starting_structure": "a measured one from the Crystallography Open Database"}, "ground_state": {"method": "r²SCAN", "program": "dft", "energy_above_hull_meV_per_atom": 29, "magnetic_order": "none"}, "notes_on_the_results": {"notes": ["In r²SCAN the crystal has no gap, so any laser would be in resonance.", "A separate calculation of its harmonic spectrum, by frozen waves, found no imaginary mode at its own wavevectors.", "The remaining notes are on the crystal's structure and ground state.", "The crystal's relaxation began in space group R3m with 11 atoms in the primitive cell, and ended within 0.03 Å of the higher symmetry of space group R-3m."]}, "run_times": {"this_property": ["r²SCAN DFPT Γ-point phonons with their ground state (11 atoms, 675 k-points): 17 min on 16 vCPUs (AMD EPYC)."]}}